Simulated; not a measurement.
{"formula": "Ag2Au9Ga4", "space_group": "P-3m1", "property": "Bader charges", "method": {"name": "r²SCAN, with Bader's analysis of the density", "program": "our DFT code", "known_error": "In our tests on over 100 crystals, our DFT code's and VASP's mean charges of an element differed by 0.01 e in the median, and by about 0.3 e at most, in perchlorates, where our DFT code's match a calculation with all the electrons."}, "notes": ["Sites are numbered by element in the order of the structure's list, and are given only where an element's atoms differ by 0.05 e or more.", "A Bader charge is not an oxidation state: in a salt it's usually smaller, and in an alloy it also counts how the atoms share the space.", "Our own script averages the atoms' charges, and gives any maximum of the density on a bond between two like atoms of a non-metal or metalloid to those atoms.", "Electrons between the atoms, as in an electride, count as an atom's unless the density has a maximum there.", "The values leave out spin–orbit coupling."], "values": {"mean_charges_e": {"Ag": 0.24, "Au": -0.37, "Ga": 0.72}, "charges_of_unlike_sites_e": {"Au1": -0.13, "Au2": -0.42, "Au3": -0.49, "Au4": -0.36, "Au5": -0.35}, "mean_basin_volumes_Å3": {"Ag": 17.6, "Au": 20.3, "Ga": 13.2}}, "structure": {"cell": {"a": 4.355, "c": 16.473}, "sites": [["Ag", "2d", "1/3", "2/3", 0.2674], ["Au", "1a", 0, 0, 0], ["Au", "2c", 0, 0, 0.1809], ["Au", "2c", 0, 0, 0.3522], ["Au", "2d", "1/3", "2/3", 0.0792], ["Au", "2d", "1/3", "2/3", 0.452], ["Ga", "2d", "1/3", "2/3", 0.611], ["Ga", "2d", "1/3", "2/3", 0.8675]], "relaxed_in": "r²SCAN", "starting_structure": "a calculated one from the Alexandria database"}, "ground_state": {"method": "r²SCAN", "program": "our DFT code", "energy_above_hull_meV_per_atom": 81, "magnetic_order": "none"}, "run_times": {"this_property": ["Our DFT code, r²SCAN single point with Bader charges (15 atoms, 363 k-points): 17 s on 16 vCPUs (Intel Xeon)."]}}